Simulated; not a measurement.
{"formula": "Sc3MgIr8", "space_group": "P3m1", "property": "Mössbauer parameters", "of": {"nucleus": "193Ir"}, "method": {"name": "r²SCAN", "program": "dft", "known_error": "These runs use's own PAW data, which differ from the ground state's."}, "notes": ["Spin–orbit coupling is left out, which can move the gradients at and beside Ir. In our tests it moved some heavy elements' by next to nothing, and Bi's in Bi₂Se₃ by over half."], "values": {"sites": {"Ir1": {"isomer_shift_mm_per_s": 1.07, "quadrupole_splitting_mm_per_s": -2.35, "Vzz_1e21_V_per_m2": -15.2, "asymmetry": 0, "Vzz_axis": "along c"}, "Ir2": {"isomer_shift_mm_per_s": 0.92, "quadrupole_splitting_mm_per_s": -2.24, "Vzz_1e21_V_per_m2": -14.6, "asymmetry": 0, "Vzz_axis": "along c"}, "Ir3": {"isomer_shift_mm_per_s": 1.2, "quadrupole_splitting_mm_per_s": -2.88, "Vzz_1e21_V_per_m2": -18.6, "asymmetry": 0.12, "Vzz_axis": "at right angles to c"}, "Ir4": {"isomer_shift_mm_per_s": 1.18, "quadrupole_splitting_mm_per_s": -3.06, "Vzz_1e21_V_per_m2": -19.6, "asymmetry": 0.24, "Vzz_axis": "at right angles to c"}}, "mean_isomer_shift_mm_per_s": 1.14}, "structure": {"cell": {"a": 5.191, "c": 8.451}, "sites": [["Sc", "1a", 0, 0, 0], ["Sc", "1a", 0, 0, 0.366], ["Sc", "1b", "1/3", "2/3", 0.5167], ["Mg", "1b", "1/3", "2/3", 0.8753], ["Ir", "1c", "2/3", "1/3", 0.4352], ["Ir", "1c", "2/3", "1/3", 0.9355], ["Ir", "3d", 0.4953, 0.5047, 0.187], ["Ir", "3d", 0.8373, 0.1627, 0.6861]], "relaxed_in": "r²SCAN", "starting_structure": "a guess, made by putting other elements into another crystal's structure, and relaxing or resizing it with learned potentials"}, "ground_state": {"method": "r²SCAN", "program": "dft", "energy_above_hull_meV_per_atom": 0, "magnetic_order": "none"}, "notes_on_the_results": {"notes": ["The parameters are for atoms at rest. Velocities are for the γ ray of 73 keV. The splitting has the sign of eQVzz, for the ground level's tabulated quadrupole moment Q of +751 mb (Stone, IAEA, INDC(NDS)-0833, 2021). A site's number counts its element's sites in the structure's order.", "By Löwdin's projections in the DFT code, Ir1's d orbitals hold 7.93 electrons, and dxy + dx²−y² − (dxz + dyz)/2 − dz² is +0.26, with z along the axis of Vzz; Ir3's d orbitals hold 8.00 electrons, and dxy + dx²−y² − (dxz + dyz)/2 − dz² is +0.22, with z along the axis of Vzz; Ir4's d orbitals hold 8.02 electrons, and dxy + dx²−y² − (dxz + dyz)/2 − dz² is +0.24, with z along the axis of Vzz. These counts move charge from anions to cations, so they compare only between sites with like neighbours, and to about 0.03 electron. A positive imbalance makes Vzz more positive, but uneven p orbitals, which aren't counted, often outweigh it.", "The isomer shift is against Ir metal, from the density at the nucleus by a straight line that is fitted to the measured shifts of 7 sites. So few sites make the known error itself unsure, and five of them are complex ions, which we calculated in salts of our own choice.", "The remaining notes are on the crystal's structure and ground state.", "Spin–orbit coupling takes the ground state's density of states at the Fermi level from 0.42 to 0.54 per eV per atom."]}, "run_times": {"this_property": ["r²SCAN single point with electric field gradients (12 atoms, 1,176 k-points): 2.6 min on 4 vCPUs (Intel Xeon).", "r²SCAN single point with electric field gradients on a coarser k-mesh as a check (12 atoms, 450 k-points): 93 s on 4 vCPUs (Intel Xeon).", "r²SCAN single point (12 atoms, 450 k-points): 49 s on 4 vCPUs (AMD EPYC).", "Together these used 20 vCPU-minutes."]}}